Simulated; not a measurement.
{"formula": "Ni3Al15Ge4", "space_group": "Im-3m", "property": "orbital make-up of the electronic states", "method": {"name": "r²SCAN, with Löwdin's projections of the states", "program": "our DFT code", "known_error": "In our tests on 61 crystals, our DFT code and VASP agreed within 0.05 eV on a centre and 1 point on a share nine times in ten, but another choice of orbitals often changes a share by 10 to 60% of itself, and typically moves a centre by 0.1 eV, or by 0.3 for an early metal's d and 0.7 for a metal's p."}, "notes": ["Our DFT code projects the states on free atoms' orbitals, made orthogonal by Löwdin's method, and our own script averages over energy, so counts and shares are approximate.", "A shell's centre is the mean energy of the middle 80% of its filled states, over all its element's atoms, and its marks are the means around their 10% and 90% points. Its count includes its share of the bonds, so a formally empty shell has one too.", "Energies are from the Fermi level, and states are counted down to −12 eV, or −17 for Al 3p, Ge 4s and Ge 4p. A shell may have gaps between its marks, so its centre is a mean and needn't be a level. Weight in a distant band can pull a mark far out, and the centre too.", "Densities of states are of both spins, and are converged to about 5%, except beside narrow peaks and in dips. Those at the Fermi level are averaged over about 0.1 eV, so beside a steep edge they take in its tail.", "The rest of the states lies in shells that aren't named, such as most elements' outer s, or in no orbital, as between the atoms. Most metals' empty p shells aren't projected on, so their neighbours' counts and shares take in part of that weight."], "structure": {"cell": {"a": 11.369}, "sites": [["Ni", "12d", 0.25, 0, 0.5], ["Al", "12e", 0.1955, 0, 0], ["Al", "48k", 0.1232, 0.1232, 0.3818], ["Ge", "16f", 0.1645, 0.1645, 0.1645]], "relaxed_in": "r²SCAN", "starting_structure": "a calculated one from the Materials Project"}, "values": {"filled_shells": {"Ni 3d": {"electrons_per_atom": 8.9, "centre_eV": -2.73, "lower_mark_eV": -3.8, "upper_mark_eV": -1.7}, "Al 3p": {"electrons_per_atom": 2.0, "centre_eV": -3.94, "lower_mark_eV": -9.0, "upper_mark_eV": -0.8}, "Ge 4s": {"electrons_per_atom": 1.3, "centre_eV": -8.29, "lower_mark_eV": -11.2, "upper_mark_eV": -2.9}, "Ge 4p": {"electrons_per_atom": 2.9, "centre_eV": -3.2, "lower_mark_eV": -7.1, "upper_mark_eV": -0.6}}, "states_at_the_fermi_level_per_eV_per_atom": 0.22, "mean_states_per_eV_per_atom_in_ranges_from_the_fermi_level": {"−1.5 to 0 eV": 0.39, "−0.3 to 0 eV": 0.31, "0 to 0.3 eV": 0.14, "0 to 1.5 eV": 0.24}, "shares_at_the_fermi_level_percent": {"Al 3p": 47, "Ge 4p": 28, "Ni 3d": 7, "Ge 4s": 2, "the rest": 16}, "states_at_the_fermi_level_per_eV_per_atom_of_its_element": {"Ni 3d": 0.1, "Al 3p": 0.15, "Ge 4s": 0.022, "Ge 4p": 0.33}}, "ground_state": {"method": "r²SCAN", "program": "our DFT code", "energy_above_hull_meV_per_atom": 15, "magnetic_order": "none"}, "notes_on_the_results": {"notes": ["Within 1.5 eV of the Fermi level the density of states, per eV and atom and averaged over about 0.1 eV, is highest (0.55) at the lower end of that range. Within 1.5 eV of the Fermi level it is lowest (0.12) at +0.30 eV.", "The remaining notes are on the crystal's structure and ground state.", "The crystal's relaxation began in space group I-43m with 44 atoms in the primitive cell, and ended within 0.03 Å of the higher symmetry of space group Im-3m."]}, "run_times": {"this_property": ["Our DFT code, r²SCAN single point with density of states (44 atoms, 5×5×5 k-mesh, 8×8×8 k-mesh for the density of states): 97 s on 16 vCPUs (AMD EPYC)."]}}